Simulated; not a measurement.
{"formula": "La5Ru2Pt", "space_group": "I4/mcm", "property": "Bader charges", "method": {"name": "r²SCAN, with Bader's analysis of the density", "program": "our DFT code", "known_error": "In our tests on over 100 crystals, our DFT code's and VASP's mean charges of an element differed by 0.01 e in the median, and by about 0.3 e at most, in perchlorates, where our DFT code's match a calculation with all the electrons."}, "notes": ["Sites are numbered by element in the order of the structure's list, and are given only where an element's atoms differ by 0.05 e or more.", "A Bader charge is not an oxidation state: in a salt it's usually smaller, and in an alloy it also counts how the atoms share the space.", "Our own script averages the atoms' charges, and gives any maximum of the density on a bond between two like atoms of a non-metal or metalloid to those atoms.", "Electrons between the atoms, as in an electride, count as an atom's unless the density has a maximum there.", "The values leave out spin–orbit coupling."], "structure": {"cell": {"a": 7.789, "c": 14.001}, "sites": [["La", "4c", 0, 0, 0], ["La", "16l", 0.1704, 0.6704, 0.1363], ["Ru", "8h", 0.3608, 0.8608, 0], ["Pt", "4a", 0, 0, 0.25]], "relaxed_in": "r²SCAN", "starting_structure": "a calculated one from the Alexandria database"}, "values": {"mean_charges_e": {"La": 1.05, "Ru": -1.61, "Pt": -2.05}, "charges_of_unlike_sites_e": {"La1": 1.0, "La2": 1.07}, "mean_basin_volumes_Å3": {"La": 24.8, "Ru": 26.1, "Pt": 36.0}}, "ground_state": {"method": "r²SCAN", "program": "our DFT code", "energy_above_hull_meV_per_atom": 46, "magnetic_order": "none"}, "run_times": {"this_property": ["Our DFT code, r²SCAN single point with Bader charges (16 atoms, 245 k-points): 18 s on 16 vCPUs (AMD EPYC)."]}}